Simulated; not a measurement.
{"subject": "Diffusion of one Ta adatom at an A step (with a square microfacet) of fcc Co(111)", "series": ["Adatoms at an A step (with a square microfacet) of fcc Co(111), in which the adatom changes", "Ta adatoms at an A step (with a square microfacet) of metals' close-packed faces, in which the substrate's metal changes"], "substrate": "The cell has Co₈₀ and one adatom, in 10.06 × 10.37 Å at 90°, and is 24.0 Å high. It was cut from the fcc crystal (a = 3.557 Å in RPBE), with close-packed rows along x, and its lowest 40 atoms are held. The slab is the vicinal (3 2 2) face, whose straight steps have no kinks and lie only four or five rows apart. In RPBE the slab's moments of over 0.3 μB are all parallel. The clean slab was relaxed in each semilocal method, also from one random shake, which found nothing lower by over 0.02 eV. No other reconstruction was tried, whatever the real face does.", "method": {"RPBE": "Plane-wave PAW in the DFT code, with a cutoff of 420 eV (the middle of a smooth one), 3 × 3 k-points centred on Γ, Gaussian smearing of 0.15 eV extrapolated to zero, and a dipole correction. Spin is collinear, with a free moment. Each site and saddle is converged to 0.03 eV/Å on DFT's own forces, and each saddle's DFT curvature along its path is negative or nearly zero, unless a doubt says otherwise. Forces had an SCF tolerance of 1e-6 eV an atom, which is looser than the default. Each energy had the default, and the program's search for lower electronic states. In a magnetic slab that search keeps the order of the slab's moments.", "r²SCAN+rVV10": "Converged in the same way at its own lattice constant (-1.5%), with a cutoff of 510 eV. Its points began at RPBE's, and it had no search of its own for other sites or paths.", "search": "The learned potential PET-OMat-S v1.0.0, corrected to this case's 41 RPBE points, proposed the structures. From 16 unlike places it found 6 sites and traced 5 paths between sites, and 3 exchanges with one surface atom, of which DFT followed the lowest if it came within about 0.6 eV of the hops. Every energy here is DFT's, but which sites a saddle joins, and the stability of each point in other directions, rest on that corrected potential.", "left_out": "The energies have no zero-point or thermal part, and no spin–orbit coupling. The cell is neutral, and the surface has no defects but those named."}, "known_errors": ["Against 5 measured barriers along steps, r²SCAN+rVV10's median error is 35% (0.27 eV), and against 10 measured Ehrlich–Schwoebel barriers it is 0.15 eV (120% of their mean size), with 0.68 eV the worst. PBEsol's are 39% and 136%, and RPBE's 30% and 98%. Always guessing the median measured value would err by 18% and 0.05 eV (44%), so both miss our marks. It was noticed afterwards that one measured descent probably counts from a trap at the step's brink. Counted so, r²SCAN+rVV10's median error falls to 0.10 eV (85%), which still misses. Real steps have kinks, at which descent can be easier. On flat faces, mostly of metals, r²SCAN+rVV10's barriers have a median error of 26% against 87 measurements, which misses our mark of 20%.", "Against 26 measured adsorption energies of metal atoms, nearly all on metals, r²SCAN+rVV10's median error is 26% (0.53 eV; always guessing the measured median gives 15%), and it binds too strongly in 21. That misses our mark of 10%.", "A harder search from other starts, begun on another potential, was made for 7 random cases of this sort (1 slower one had not ended, and may do worse). It changed none of 27 barriers by over 0.03 eV, and 1 more had a value in only one of the searches. Rearranged structures are only met by chance, and it met one over 0.1 eV below the usual search's lowest in none of those cases.", "In 4 random cases at steps, one more layer with a finer k-mesh and more vacuum changed barriers by a mean of 0.02 eV (4% of their mean size) and at most 0.05 eV, and adsorption energies by a mean of 0.01 eV (1% or less of their mean size) and at most 0.01 eV. It changed one case's Ehrlich–Schwoebel barriers by more, from +0.09 to -0.06 eV by a hop, and from -0.07 to -0.16 by exchange. Wider terraces weren't tried. "], "meanings": "An adsorption energy is from the clean slab and the free atom, and is negative where the atom binds. The terrace's hop runs along the step, between the first and second rows behind the edge's own. A barrier for descending counts from the lowest site at the brink, or from the terrace's if the brink has none. An Ehrlich–Schwoebel barrier is the descent's saddle less that of the terrace's hop. In an exchange the adatom takes the place of an atom of the edge, and pushes it out to the step's foot. Exchange on the terrace and along the foot isn't covered, though on some (100) faces it is the terrace's easier move.", "doubts": ["Some of these results are doubtful; see the notes after them."], "energies_eV": {"barrier for hopping on the terrace": {"RPBE": 0.257, "r²SCAN+rVV10": 0.214}, "barrier for hopping along the step's foot": {"RPBE": 0.167, "r²SCAN+rVV10": 0.154}, "barrier for descending by a hop": {"RPBE": 1.091, "r²SCAN+rVV10": 1.273}, "Ehrlich–Schwoebel barrier, by a hop": {"RPBE": 1.179}, "barrier for descending by exchange": {"RPBE": 0.184, "r²SCAN+rVV10": 0.291}, "Ehrlich–Schwoebel barrier, by exchange": {"RPBE": 0.272}, "energy at the step's foot, from the terrace": {"RPBE": -0.687}, "adsorption energy at the step's foot": {"RPBE": -6.861, "r²SCAN+rVV10": -7.193}, "adsorption energy in the rearranged structure": {"RPBE": -6.95}}, "rates_per_second": {"about": "At 25, 100, 250 and 400 °C, for crossing one copy of that saddle from the site that its barrier counts from, by transition-state theory with no tunnelling or recrossing. Every method takes RPBE's prefactors, which treat the adatom alone, on a held slab, as a quantum harmonic oscillator. The prefactors haven't been checked against measurements, and an error of 0.1 eV in a barrier changes a rate 49-fold at 25 °C and 5.6-fold at 400 °C.", "hopping on the terrace": {"prefactor": "2.1e12, 2.1e12, 2.1e12, 2.1e12 (from vibrations of 2.2, 2.3 and 5.1 THz at the site, and 2.5 and 5.0 THz across the saddle)", "RPBE": "9.6e7, 7.1e8, 7.0e9, 2.5e10", "r²SCAN+rVV10": "5.1e8, 2.7e9, 1.8e10, 5.3e10"}, "hopping along the step's foot": {"prefactor": "1.6e12, 1.6e12, 1.6e12, 1.6e12 (from vibrations of 1.7, 2.3 and 4.2 THz at the site, and 2.3 and 4.5 THz across the saddle)", "RPBE": "2.4e9, 9.0e9, 4.0e10, 9.1e10", "r²SCAN+rVV10": "4.0e9, 1.3e10, 5.3e10, 1.1e11"}, "descending by a hop": {"prefactor": "1.9e12, 1.9e12, 1.9e12, 1.9e12 (from vibrations of 1.8, 2.4 and 5.0 THz at the site, and 2.8 and 4.2 THz across the saddle)", "RPBE": "6.8e-7, 3.4e-3, 5.8e1, 1.3e4", "r²SCAN+rVV10": "5.7e-10, 1.2e-5, 1.0e0, 5.5e2"}, "descending by exchange": {"prefactor": "2.1e12, 2.1e12, 2.1e12, 2.1e12 (assumed to be that for hopping on the terrace, so these rates may be tenfold off or more)", "RPBE": "1.6e9, 6.9e9, 3.5e10, 8.8e10", "r²SCAN+rVV10": "2.5e7, 2.5e8, 3.3e9, 1.4e10"}}, "sites_and_saddles_in_RPBE": {"terrace site": {"nearest_neighbours_A": "1 Co at 2.27, 2 Co at 2.28", "distance_beyond_the_edge's_row_A": -2.86, "height_over_the_edge's_row_A": 1.73, "most_displaced_atom_of_the_slab": "Co, by 0.09 Å", "adatom's_Bader_charge_e": 0.69, "adatom's_Hirshfeld_moment_muB_along_the_top_layer's": -0.76, "change_in_the_work_function_eV": -0.73, "atoms_around_the_adatom_A": "Ta 0.00 0.00 0.00; Co 0.00 1.16 -1.95; Co -1.33 -1.10 -1.48; Co 1.33 -1.10 -1.48; Co 0.00 -3.10 -1.11; Co 2.50 1.07 -1.89; Co -2.50 1.07 -1.89; Co 0.00 -0.76 -3.60; Co 1.26 3.21 -2.35; Co -1.26 3.21 -2.35"}, "saddle on the terrace": {"energy_over_the_terrace_site_eV": 0.257, "nearest_neighbours_A": "2 Co at 2.24, 1 Co at 2.42", "distance_beyond_the_edge's_row_A": -3.37, "height_over_the_edge's_row_A": 1.74, "most_displaced_atom_of_the_slab": "Co, by 0.13 Å", "adatom's_Bader_charge_e": 0.68, "adatom's_Hirshfeld_moment_muB_along_the_top_layer's": -0.81, "change_in_the_work_function_eV": -0.72, "adatom's_rough_share_of_the_motion_along_the_path": 0.77, "atoms_around_the_adatom_A": "Ta 0.00 0.00 0.00; Co -1.00 0.65 -1.89; Co 0.37 -1.68 -1.43; Co 1.57 0.58 -1.76; Co -2.15 -1.52 -1.36; Co 0.32 2.70 -2.23; Co 2.84 -1.55 -1.40; Co -0.95 -1.27 -3.52; Co -0.93 -3.68 -1.05; Co -3.46 0.58 -1.84; Co 0.32 0.87 -3.94; Co 1.59 -1.26 -3.53; Co 1.60 -3.71 -1.06; Co -2.22 2.71 -2.28"}, "site at the brink": {"energy_over_the_terrace_site_eV": 0.344, "nearest_neighbours_A": "1 Co at 2.22, 2 Co at 2.31", "distance_beyond_the_edge's_row_A": -0.83, "height_over_the_edge's_row_A": 1.7, "most_displaced_atom_of_the_slab": "Co, by 0.13 Å", "adatom's_Bader_charge_e": 0.64, "adatom's_Hirshfeld_moment_muB_along_the_top_layer's": -0.85, "change_in_the_work_function_eV": -0.66, "atoms_around_the_adatom_A": "Ta 0.00 0.00 0.00; Co 0.00 1.06 -1.95; Co 1.31 -1.22 -1.46; Co -1.31 -1.22 -1.46; Co 2.48 0.91 -1.84; Co -2.48 0.91 -1.84; Co 0.00 -0.90 -3.55; Co 1.27 3.09 -2.32; Co -1.28 3.09 -2.32"}, "saddle of the descent by a hop": {"energy_over_the_terrace_site_eV": 1.436, "nearest_neighbours_A": "2 Co at 2.17", "distance_beyond_the_edge's_row_A": 0.82, "height_over_the_edge's_row_A": 1.45, "most_displaced_atom_of_the_slab": "Co, by 0.10 Å", "adatom's_Bader_charge_e": 0.6, "adatom's_Hirshfeld_moment_muB_along_the_top_layer's": -1.03, "change_in_the_work_function_eV": -0.63, "adatom's_rough_share_of_the_motion_along_the_path": 0.88, "atoms_around_the_adatom_A": "Ta 0.00 0.00 0.00; Co -1.34 0.56 -1.61; Co 1.34 0.56 -1.61; Co 0.00 2.60 -1.88; Co -1.26 -1.37 -3.14; Co 1.26 -1.37 -3.14; Co 0.00 0.78 -3.68; Co -3.75 0.49 -1.59; Co 3.75 0.49 -1.59; Co 2.54 2.64 -1.97; Co -2.54 2.64 -1.97"}, "saddle of the descent by exchange": {"energy_over_the_terrace_site_eV": 0.528, "nearest_neighbours_A": "1 Co at 2.26, 1 Co at 2.33, 1 Co at 2.40, 1 Co at 2.62", "distance_beyond_the_edge's_row_A": -0.64, "height_over_the_edge's_row_A": 1.22, "most_displaced_atom_of_the_slab": "Co, by 1.19 Å, with its neighbours 1 Co at 2.22, 1 Ta at 2.26 Å", "adatom's_Bader_charge_e": 0.72, "adatom's_Hirshfeld_moment_muB_along_the_top_layer's": -0.78, "change_in_the_work_function_eV": -0.5, "adatom's_rough_share_of_the_motion_along_the_path": 0.26, "atoms_around_the_adatom_A": "Ta 0.00 0.00 0.00; Co -0.56 -1.96 -0.97; Co 1.16 1.36 -1.49; Co -1.39 1.31 -1.45; Co 2.26 -0.85 -1.01; Co -2.63 -0.77 -1.00; Co 1.10 -0.63 -3.04; Co -1.34 -0.63 -3.04; Co -0.12 3.39 -1.87; Co -0.12 1.52 -3.57; Co -0.02 -2.86 -2.92; Co 3.63 1.20 -1.46"}, "site at the step's foot": {"energy_over_the_terrace_site_eV": -0.687, "nearest_neighbours_A": "1 Co at 2.38, 1 Co at 2.39, 2 Co at 2.49, 1 Co at 2.50", "distance_beyond_the_edge's_row_A": 2.17, "height_over_the_edge's_row_A": -0.03, "most_displaced_atom_of_the_slab": "Co, by 0.05 Å", "adatom's_Bader_charge_e": 0.78, "adatom's_Hirshfeld_moment_muB_along_the_top_layer's": -0.88, "change_in_the_work_function_eV": -0.31, "atoms_around_the_adatom_A": "Ta 0.00 0.00 0.00; Co 1.29 0.24 -1.99; Co -1.32 0.24 -1.98; Co 1.24 2.13 -0.38; Co -0.02 -1.92 -1.59; Co -1.27 2.12 -0.38; Co -0.02 2.38 -2.43; Co 2.49 -1.89 -1.60; Co -2.53 -1.89 -1.60; Co -0.02 0.55 -4.15"}, "saddle along the step's foot": {"energy_over_the_terrace_site_eV": -0.52, "nearest_neighbours_A": "1 Co at 2.25, 1 Co at 2.38, 1 Co at 2.52, 1 Co at 2.53", "distance_beyond_the_edge's_row_A": 2.56, "height_over_the_edge's_row_A": -0.21, "most_displaced_atom_of_the_slab": "Co, by 0.26 Å", "adatom's_Bader_charge_e": 0.77, "adatom's_Hirshfeld_moment_muB_along_the_top_layer's": -0.86, "change_in_the_work_function_eV": -0.33, "adatom's_rough_share_of_the_motion_along_the_path": 0.87, "atoms_around_the_adatom_A": "Ta 0.00 0.00 0.00; Co 0.24 0.76 -2.10; Co -1.08 -1.49 -1.51; Co 1.48 -1.44 -1.45; Co 0.25 2.50 -0.31; Co -2.27 0.65 -1.79; Co 2.73 0.67 -1.80; Co -2.21 2.51 -0.25; Co 0.23 -3.57 -1.08; Co 2.72 2.56 -0.26; Co 0.24 -1.18 -3.63; Co -1.05 2.83 -2.36; Co 1.52 2.83 -2.36; Co -3.55 -1.47 -1.52"}, "rearranged structure": {"energy_over_the_terrace_site_eV": -0.776, "nearest_neighbours_A": "1 Co at 2.50, 1 Co at 2.54, 1 Co at 2.55, 1 Co at 2.56, 1 Co at 2.57, 1 Co at 2.60, 2 Co at 2.62", "distance_beyond_the_edge's_row_A": 0.15, "height_over_the_edge's_row_A": 0.1, "most_displaced_atom_of_the_slab": "Co, by 2.64 Å, with its neighbours 1 Co at 2.30, 1 Co at 2.42, 2 Co at 2.46, 1 Ta at 2.55 Å", "adatom's_Bader_charge_e": 0.91, "adatom's_Hirshfeld_moment_muB_along_the_top_layer's": -0.86, "change_in_the_work_function_eV": -0.12, "atoms_around_the_adatom_A": "Ta 0.00 0.00 0.00; Co 0.05 -1.81 -1.72; Co -1.24 0.37 -2.19; Co 1.50 -2.05 0.26; Co 1.30 0.38 -2.18; Co -2.56 0.15 -0.11; Co 2.59 0.08 -0.10; Co -1.25 2.24 -0.51; Co 1.30 2.22 -0.50; Co -2.44 -1.75 -1.66; Co 0.03 2.50 -2.57; Co 2.61 -1.75 -1.74"}}, "clean_surface": {"work_function_eV": {"RPBE": 4.56, "r²SCAN+rVV10": 4.88}, "largest_Hirshfeld_moment_of_an_atom_muB": {"RPBE": 1.95, "r²SCAN+rVV10": 1.96}}, "free_atom": {"moment_muB": {"RPBE": 3.0, "r²SCAN+rVV10": 3.0}}, "notes_on_the_results": {"doubts": ["The search met a structure in which the atom has gone beneath the surface, or displaced or reacted with its atoms, and which is 0.09 eV lower in RPBE. So any barriers are those of a metastable adatom. In RPBE that structure is the exchange's end."]}, "run_times": ["r²SCAN+rVV10 relaxation of a bulk metal in the DFT code (1 atoms): 13 s on 8 vCPUs (AMD EPYC).", "r²SCAN+rVV10 relaxation of a clean slab (80 atoms): 780 s on 16 vCPUs (AMD EPYC).", "RPBE relaxation of a bulk metal in the DFT code (1 atoms): 6 s on 8 vCPUs (AMD EPYC).", "RPBE relaxation of a clean slab, 2 runs (80 atoms): 115 to 316 s each on 16 vCPUs (AMD EPYC, AMD EPYC 9755).", "search for sites and paths on the learned potential PET-OMat-S v1.0.0 (81 atoms): 172 s on 8 vCPUs (Intel Xeon).", "RPBE single points that steer the search in the DFT code, 6 runs (81 atoms): 19 to 26 s each on one H100.", "search for sites and paths on the learned potential PET-OMat-S v1.0.0, corrected to the DFT points so far, 4 runs (81 atoms): 148 to 258 s each on 8 vCPUs (AMD EPYC, Intel Xeon).", "RPBE points that settle a minimum, and its search for lower states, in the DFT code, 6 runs (81 atoms): 33 to 64 s each on one H100.", "RPBE points that settle a saddle, and its search for lower states, in the DFT code, 4 runs (81 atoms): 47 to 58 s each on one H100.", "RPBE single point of a clean slab, with the search for lower states, in the DFT code (80 atoms): 1,162 s on 16 vCPUs (Intel Xeon).", "RPBE states of a free atom in the DFT code (1 atoms): 17 s on 8 vCPUs (AMD EPYC).", "RPBE single points for the adatom's vibrations in the DFT code, 6 runs (81 atoms): 29 to 53 s each on one H100.", "r²SCAN+rVV10 single point of a clean slab, with the search for lower states, in the DFT code (80 atoms): 1,119 s on 16 vCPUs (AMD EPYC).", "r²SCAN+rVV10 states of a free atom in the DFT code (1 atoms): 64 s on 8 vCPUs (AMD EPYC).", "r²SCAN+rVV10 points that settle a minimum, and its search for lower states, in the DFT code, 3 runs (81 atoms): 63 to 75 s each on one H100.", "r²SCAN+rVV10 points that settle a saddle, and its search for lower states, in the DFT code, 4 runs (81 atoms): 71 to 138 s each on one H100."]}